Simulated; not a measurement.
{"formula": "Mg2ZnN2", "space_group": "I4/mmm", "property": "quasiparticle band gap", "method": {"name": "G₀W₀ from r²SCAN, without phonons or spin–orbit coupling, but for the values that name the coupling", "program": "dft", "known_error": "In our tests on 44 semiconductors without heavy atoms, none an oxide, G₀W₀ from r²SCAN missed the measured band gap by 0.15 eV on average, and was more often too wide."}, "notes": ["For the gap with spin–orbit coupling, each band edge is moved as the coupling moves it in r²SCAN.", "The DFT code gives the quasiparticle levels, and our own scripts extrapolate them in plane waves and k-points and interpolate them onto a denser mesh of k-points.", "Coordinates of k are in the reciprocal axes of the conventional cell."], "structure": {"cell": {"a": 3.128, "c": 12.132}, "sites": [["Mg", "4e", 0, 0, 0.3277], ["Zn", "2a", 0, 0, 0], ["N", "4e", 0, 0, 0.1504]], "relaxed_in": "r²SCAN", "starting_structure": "a calculated one, made by putting other elements into a structure from the Materials Project or the Crystallography Open Database and relaxing it with the learned potential PET-OMat"}, "values": {"band_gap_eV": 1.61, "gap_type": "indirect, but nearly direct", "valence_top_at": "near k = (0.19, 0, 1)", "conduction_bottom_at": "near k = (0.44, 0, 1)", "least_direct_gap_eV": 1.68, "least_direct_gap_at": "near k = (0.44, 0, 1)", "numerical_error_eV": 0.11, "quasiparticle_weight_at_valence_top": 0.73, "quasiparticle_weight_at_conduction_bottom": 0.79, "gap_between_the_same_states_in_r²SCAN_eV": 0.74, "gap_between_the_same_states_with_bare_exchange_eV": 7.5, "band_gap_with_spin_orbit_eV": 1.61, "least_direct_gap_with_spin_orbit_eV": 1.68}, "ground_state": {"method": "r²SCAN", "program": "dft", "energy_above_hull_meV_per_atom": 62, "band_gap_eV": 0.74, "magnetic_order": "none"}, "notes_on_the_results": {"notes": ["On 243 k-points, with the screening and the empty bands cut off at 100 eV, G₀W₀'s gap is an unconverged 1.17 eV. Extrapolating the mesh, from 144 and 243 points, changes that by +0.02 eV. Extrapolating the basis, by runs with harder PAW files and cutoffs of up to 400 eV on a coarser mesh, and by a remainder that is fitted to higher cutoffs in small cells, changes it by +0.41 eV. An edge lies between the mesh's points, where the correction is interpolated. The numerical error is about ±0.11 eV, mostly from carrying the basis's effect from the coarser mesh to the edge states.", "Spin–orbit coupling changes r²SCAN's gap by under 0.02 eV.", "The remaining notes are on the crystal's structure and ground state.", "The crystal lies 62 meV per atom above another structure of this formula, one from our own calculations in space group I4/mmm too but with its atoms arranged differently."]}, "run_times": {"this_property": ["G₀W₀@r²SCAN quasiparticle energies with their ground state, 6 runs (5 atoms): from 6 s (9 k-points, 156 bands, 100 eV screening cutoff) to 23 s (9 k-points, 1,103 bands, 400 eV screening cutoff) on 4 vCPUs (AMD EPYC), summing to 81 s.", "r²SCAN single point with band energies, 2 runs (5 atoms, 400 k-points): 3 s (bands at 3 k-points) and 7 s (bands at 47 k-points) on 4 vCPUs (AMD EPYC).", "r²SCAN+SOC single point with band energies (5 atoms, 243 k-points, with a search for the band edges over many further k-points): 10 s on 4 vCPUs (AMD EPYC).", "Together these used 6.7 vCPU-minutes."]}}